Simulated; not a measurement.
{"formula": "Zr3Rh2PtAl3", "space_group": "P-62m", "property": "optical response and colour of a metal", "method": {"name": "r²SCAN", "program": "dft", "known_error": "In our tests on 21 metals, its reflectance near 633 nm missed the measured one by 4 percentage points in the median, but by 19 to 28 in copper, TiN and AuAl₂, and in an earlier test by 38 in VN."}, "notes": ["The spectrum is that of independent particles, without local fields or spin–orbit coupling. The free electrons' damping isn't calculated, but taken as 0.1 eV. The transitions between bands are smeared by 0.1 eV, and their lifetimes, which would smooth peaks and dips, are left out.", "A reflectance is a flat surface's at normal incidence, and the colour is that of its mirror reflection in daylight. They and ε are means over polarisations. The film is free-standing and has that mean ε, and the sunlight is AM1.5G. The sphere is far smaller than the wavelength, and a value for a range is a mean over photon energy.", "The lowest plasmon is taken as the first energy at which ε₁ rises through zero with an ε₂ under 2, or under 5 if that zero is sharp. The strongest peak of energy loss can lie far higher. Over 8 eV ε₁ often grazes zero, so the plasmon can be many eV wide, and another zero could have counted. Its energy hasn't been tested against measurement."], "structure": {"cell": {"a": 7.128, "c": 3.553}, "sites": [["Zr", "3f", 0.4077, 0, 0], ["Rh", "2d", "1/3", "2/3", 0.5], ["Pt", "1a", 0, 0, 0], ["Al", "3g", 0.7418, 0, 0.5]], "relaxed_in": "r²SCAN", "starting_structure": "a calculated one from the Open Quantum Materials Database"}, "values": {"unscreened_plasma_energy_of_free_electrons_eV": 3.58, "least_unscreened_plasma_energy_over_polarisations_eV": 2.13, "polarisation_of_plasmon_and_onset": "along c", "lowest_plasmon_eV": 16.69, "interband_onset_eV": null, "reflectance_percent": {"450 nm": 54, "550 nm": 57, "633 nm": 60, "650 nm": 60}, "permittivity_at_633_nm": {"ε1": 1.3, "ε2": 30}, "interband_ε2": {"0.5 eV": 52, "0.75 eV": 19, "1 eV": 20, "1.25 eV": 28, "1.5 eV": 30, "2 eV": 29, "3 eV": 16, "5 eV": 10}, "colour_CIELAB": {"L*": 80, "a*": 0, "b*": 4, "C*": 4}, "sunlight_absorbed_by_an_opaque_piece_percent": 43, "daylight_through_a_10_nm_film_percent": 17, "width_of_hyperbolic_range_eV": 0.0, "absorption_of_a_small_sphere_in_water_um2_per_um3": {"400 to 700 nm": 13, "700 to 1350 nm": 4.1}, "mean_interband_ε2_from_800_to_2500_nm": 26}, "ground_state": {"method": "r²SCAN", "program": "dft", "energy_above_hull_meV_per_atom": 7, "magnetic_order": "none"}, "notes_on_the_results": {"notes": ["The free electrons' plasma energy is 3.58 eV (2.1 across c and 5.4 along c). The plasmon is given for light polarised along c, where the crystal conducts best. That polarisation's ε₁ first rises through zero at 1.12 eV, but with an ε₂ of 9.8 that is too damped to count as a plasmon. The lowest zero that is sharp, or has little loss, is the plasmon at 16.69 eV.", "Up to 8 eV, the mean ε₂ of the transitions between bands has a local peak of 32 at 1.8 eV. For light polarised along c, the ε₂ of the transitions between bands is already over 1 at 0.3 eV, the lowest energy that is looked at, so no onset is given. A clear window, in which it stays under 1 just above the plasmon, is looked for only where the plasmon lies under 5 eV.", "At 633 nm, by axis, ε is 5.7 + 32i across c and −7.4 + 27i along c. Depending on the polarisation, it reflects 58% across c and 64% along c, a contrast of 5 points by the unrounded values.", "The absorption of a small sphere of it in water has no strong, clear peak between 0.5 and 5 eV, but rises to 51 μm² per μm³ by 5 eV. The sphere's plasmon needs ε₁ near −3.5 and a small ε₂.", "From 2.26 eV to 3.02 eV, ε₁ is negative for one polarisation and positive for another, and that is the widest of several such stretches. But to count as hyperbolic it has to be larger in size than ε₂ in both, and no such range is 0.05 eV wide. Within that stretch it comes nearest at 2.77 eV, where ε is −3.9 + 17i across c and 4.3 + 19i along c."]}, "run_times": {"this_property": ["r²SCAN single point with independent-particle optics (9 atoms, 432 k-points, 128 bands, k·p interpolation between the k-points): 81 s on 4 vCPUs (AMD EPYC)."]}}